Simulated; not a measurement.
{"formula": "Rb2Pd3S4", "space_group": "Fddd", "property": "relaxed structure and formation energy", "method": {"name": "r²SCAN", "program": "dft", "known_error": "On compounds other than oxides and halides in our tests, it missed measured formation enthalpies by 0.06 eV per atom and volumes by 1.6% on average. Its competing phases and elements may have used any of our builds. Put on one zero, their energies agreed within 0.13 meV per atom in nine of ten, but about one magnetic run in fifty ended in another state."}, "notes": ["A learned potential took the relaxation's first steps, and DFT finished it. No distortion of lower symmetry was looked for, except any that an order of spins or orbitals brings, so the crystal may be unstable against one.", "The hull is built from a list of measured and predicted phases of these elements, in the same method. Most of those were relaxed by a learned potential and then loosely by DFT, which in a few left the potential's cell as it was.", "In our tests the cohesive energies of 22 transition metals missed by 0.4 eV per atom on average, and a compound carries its elements' errors in proportion.", "A label such as Pd1 counts that element's sites, in the structure's order.", "The gap in r²SCAN is typically 20 to 30% too narrow, by our tests."], "structure": {"origin_choice": 2, "cell": {"a": 6.156, "b": 10.805, "c": 27.037}, "sites": [["Rb", "16g", 0.125, 0.125, 0.5459], ["Pd", "8a", 0.125, 0.125, 0.125], ["Pd", "16g", 0.125, 0.125, 0.3745], ["S", "32h", 0.1215, 0.2909, 0.0682]], "relaxed_in": "r²SCAN", "before_relaxation": {"source": "a calculated one from the Materials Project", "space_group": "Fddd", "origin_choice": 2, "cell": {"a": 6.163, "b": 10.817, "c": 26.924}, "sites": [["Rb", "16g", 0.125, 0.125, 0.546], ["Pd", "8a", 0.125, 0.125, 0.125], ["Pd", "16g", 0.125, 0.125, 0.3746], ["S", "32h", 0.1216, 0.2909, 0.068]]}}, "values": {"formation_energy_eV_per_atom": -0.863, "energy_above_hull_meV_per_atom": 0, "cohesive_energy_eV_per_atom": 3.71, "band_gap_eV": 1.47, "gap_is_direct": false, "least_direct_gap_eV": 1.57, "density_g_per_cm3": 4.57, "volume_Å3_per_atom": 24.98, "magnetic_order": "none", "dimensions_of_bonding": 3, "is_polar": false, "nearest_neighbours_Å": {"Pd–S": 2.35, "Rb–S": 3.56}, "neighbours": {"Rb": "8 S at 3.56 to 3.66 Å", "Pd1": "4 S at 2.36 Å [PdS₄ square, angles 81 to 99°]", "Pd2": "4 S (2 at 2.35 and 2 at 2.36 Å) and 4 Pd (2 at 3.08 and 2 at 3.11 Å) [PdS₄ square, angles 81 to 100°]", "S": "3 Pd (1 at 2.35 and 2 at 2.36 Å) and 4 Rb at 3.56 to 3.66 Å"}, "shortest_distances_of_other_pairs_Å": {"Rb–Pd": 3.75, "Rb–Rb": 3.98}, "lowest_mixture_of_other_formulas": [{"formula": "Rb2PdS2", "space_group": "Immm", "share_of_atoms": 0.556, "formation_energy_eV_per_atom": -1.058, "structure_is_by_analogy": true}, {"formula": "PdS", "space_group": "P4_2/m", "share_of_atoms": 0.444, "formation_energy_eV_per_atom": -0.467, "structure_is_from": "the Materials Project"}], "energy_above_that_mixture_meV_per_atom": -68}, "notes_on_the_results": {"notes": ["Through its 4 S, each Pd shares edges with 4 Pd. That count leaves out Rb.", "The formation energy is relative to bcc Rb, fcc Pd (ferromagnetic in r²SCAN, unlike the real metal; the moments lower that metal by about 10 meV per Pd atom) and orthorhombic S₈.", "Another structure of this formula, one from the Materials Project in space group Fmmm, is level with the crystal, and has nearly the same volume.", "The relaxed crystal is itself among the listed phases, one from the Materials Project, and the Materials Project or the COD lists a sample in its space group.", "No moments survive from a start with parallel spins.", "The band gap is indirect, from Γ to a point near k = (0.25, 0.6, 0). The least direct gap lies at a point near k = (0.33, 0.5, 0). Here k is in the reciprocal axes of the conventional cell."]}, "run_times": {"relaxation_and_ground_state": ["r²SCAN single point, 2 runs (18 atoms): 26 s (96 k-points) and 30 s (30 k-points, spin-polarised) on 4 vCPUs (AMD EPYC).", "r²SCAN relaxation (18 atoms, 30 k-points, 4 steps): 8 s on 16 vCPUs (AMD EPYC).", "r²SCAN single point with band energies, 2 runs (18 atoms, 30 k-points): 10 s (bands at 33 k-points) and 13 s (bands at 40 k-points) on 16 vCPUs (AMD EPYC).", "r²SCAN single point with band energies, 4 runs (18 atoms, 30 k-points, bands at 15 k-points): 23 to 25 s each on 4 vCPUs (AMD EPYC), summing to 96 s.", "Together these used 18 vCPU-minutes."]}}